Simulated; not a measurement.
{"formula": "Mg4P6N12S", "space_group": "I-43m", "property": "large polarons", "method": {"name": "r²SCAN, by Fröhlich's model and Feynman's solution of it, from the band masses, the Born charges and the vibrations at Γ", "program": "dft", "known_error": "In our tests on six simple semiconductors and halides, the electrons' coupling lay within 20% of the value that follows from measurements in five (listed by Devreese, arXiv:cond-mat/0004497) and was half of it in CuCl (whose measured phonon we took from memory), and holes, edges of d or f bands and compounds of Pb, Bi or Po weren't tested."}, "notes": ["Masses are in electron masses, at the polar phonons' energy from each band edge, and α is the Fröhlich coupling. The model leaves out short-range forces, which can trap a carrier whatever its α.", "The remaining notes are on the crystal's structure and ground state.", "The gap in r²SCAN is typically 20 to 30% too narrow, by our tests."], "structure": {"cell": {"a": 8.285}, "sites": [["Mg", "8c", 0.1712, 0.1712, 0.1712], ["P", "12d", 0.25, 0.5, 0], ["N", "24g", 0.1427, 0.1427, 0.4173], ["S", "2a", 0, 0, 0]], "relaxed_in": "r²SCAN", "starting_structure": "a measured one from the Crystallography Open Database"}, "values": {"electron_frohlich_coupling": 1.18, "electron_polaron_binding_meV": 115, "electron_polaron_mass_m_e": 0.61, "hole_frohlich_coupling": null, "hole_polaron_binding_meV": null, "hole_polaron_mass_m_e": null, "mean_longitudinal_polar_phonon_meV": 96}, "ground_state": {"method": "r²SCAN", "program": "dft", "energy_above_hull_meV_per_atom": 0, "magnetic_order": "none"}, "notes_on_the_results": {"notes": ["ε∞ is 3.69 and ε₀ is 7.40, and 1/ε∞ − 1/ε₀, as a mean over directions, is 0.136. The longitudinal polar modes that screen most lie between 45 and 146 meV. One mean stands for them only roughly.", "Electrons, at Γ: the conductivity mass is 0.50, and α uses ⟨√m⟩² = 0.50. Summed over the polar modes, α is 1.18, and with a mean phonon of 96 meV the length √(ħ/2mω) is 8.9 Å. The polaron is bound by 115 meV, and its mass is 0.61.", "Holes, at N: the conductivity mass is 5.2, and α uses ⟨√m⟩² = 6.1. Summed over the polar modes, α is 4.14, and with a mean phonon of 96 meV the length √(ħ/2mω) is 2.5 Å. The polaron is bound by 423 meV, and its mass is 18. With the band's anisotropy, the coupling is taken to add to the polaron's mass as α = 4.76 would in a round band. By direction and band, the masses run from about 3.1 to 12 or more, so one mass stands for them only roughly. The polaron's binding and mass are unsure, and α is rough, since the length is too short for a model that treats the crystal as a continuum. None of these numbers for the holes counts as a value, since in r²SCAN another valley, or a flat stretch of the band, lies within 0.05 eV of their edge, and the model leaves that out."]}, "run_times": {"this_property": ["r²SCAN DFPT Γ-point phonons, permittivity and Born charges with their ground state (23 atoms, 32 k-points, 32-point k-mesh for the field's response in a reduced basis): 99 s on 16 vCPUs (AMD EPYC).", "r²SCAN single point with band energies, 2 runs (23 atoms, 32 k-points, bands at 49 k-points): 7 to 8 s each on 16 vCPUs (AMD EPYC).", "r²SCAN single point with band energies, 2 runs (23 atoms, 32 k-points, bands at 2 k-points): 5 to 6 s each on 4 vCPUs (AMD EPYC).", "Together these used 31 vCPU-minutes."]}}